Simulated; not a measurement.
{"material": "amorphous La₀.₅Ta₀.₅O₁.₂₂N₀.₅₂ on GaN", "family": "amorphous insulators on GaN and silicon carbide", "design": {"channel": "GaN", "host": "Ta", "guest": "La", "share": 0.5, "nitrogen": 0.3}, "what": "one cell of amorphous La₀.₅Ta₀.₅O₁.₂₂N₀.₅₂", "formula": "La17Ta17N18O41", "method": "Quenched from the melt with the learned potential PET-MAD, which also gave the vibrations, and relaxed with its cell in r²SCAN (our DFT code). The gap with vibrations is from one snapshot, so its difference from the gap at rest is noisy. A gap is at Γ. It passes over one filled level for every 20 anions, and up to as many empty ones that are spread over fewer than ten atoms. The optical permittivity is from r²SCAN in VASP.", "check_against_measurements": {"summary": "Barriers for holes were compared with 18 photoemission values from three groups, mostly of simple oxides on GaN. A change of insulator within one group's values was 0.63 eV off, against 1.03 eV for predicting no change, but among the metal oxides alone it was hardly better than predicting no change. Barriers for electrons failed the same check (1.6 eV off, no better than no change), and oxynitrides, the interface's own dipole and the other properties are unchecked.", "properties": {"barrier for holes": {"bar": "missed, with an error in a change of 0.63 eV, where 0.5 was allowed and predicting no change gives 1.03", "least_change_taken_as_resolved": "0.65 eV"}}, "failed": {"barrier for electrons": "an error in a change of 1.63 eV, against a bar of 0.50 and 1.60 for predicting no change"}}, "known_limit": "Against 12 measured cases on GaN and SiC, ten of this method's conduction edges were within about 0.8 eV, as often high as low. MgO's was about 3 eV too low, and that of an oxide of Al and Ti 1.5 eV too high. So a change in the barrier for electrons between insulators was no better than predicting none.", "caveats": ["By our own rule, a cell is partly crystallised if its cations' strongest Bragg peak is over half a perfect crystal's. Glassy ones have 0.15 to 0.4 of it, and some lie between.", "The hybrid's gaps of these glasses can miss those of real films by about 2 eV either way. Silica's is 9.9 eV against a measured 8.9 (Afanas'ev and Stesmans, 2000), and MgO's barriers on GaN are 2.3 eV for holes and 0.1 for electrons, against a measured 1.2 and 2.8 (Supardan and colleagues, 2019)."], "quench_ps": 14.1, "partly_crystallised": false, "density_g_cm3": 7.42, "optical_permittivity_zz": 5.167, "gap_ev": {"r2scan": 3.022, "hse06": 3.876, "dielectric_dependent_pbe0": 4.178, "dielectric_dependent_pbe0_with_vibrations": 4.014}, "cations": {"La": {"anions_around": 7.235, "median_bond_angstrom": 2.544}, "Ta": {"anions_around": 5.294, "median_bond_angstrom": 1.989}}, "largest_force_left_ev_angstrom": 0.053, "structure_from_learned_potential": {"lattice_angstrom": [[11.338, 0.0, 0.0], [0.0, 11.338, 0.0], [0.0, 0.0, 11.338]], "sites_fractional": [["O", 0.6983, 0.1579, 0.4051], ["O", 0.3083, 0.7863, 0.8568], ["O", 0.0842, 0.966, 0.8003], ["La", 0.3044, 0.9154, 0.3464], ["O", 0.4562, 0.5494, 0.5168], ["La", 0.2069, 0.5858, 0.3077], ["Ta", 0.36, 0.6511, 0.6016], ["La", 0.5623, 0.4585, 0.3559], ["N", 0.0481, 0.1202, 0.9769], ["O", 0.7982, 0.4326, 0.3213], ["O", 0.9067, 0.9839, 0.4327], ["N", 0.4329, 0.7385, 0.2515], ["O", 0.9276, 0.0073, 0.1467], ["La", 0.7173, 0.8472, 0.9927], ["Ta", 0.8463, 0.3119, 0.7638], ["O", 0.7818, 0.1892, 0.1598], ["N", 0.9441, 0.1652, 0.7217], ["O", 0.744, 0.5432, 0.5835], ["N", 0.5032, 0.0763, 0.6133], ["Ta", 0.5865, 0.7858, 0.3101], ["La", 0.3442, 0.2489, 0.8652], ["O", 0.4483, 0.9937, 0.2161], ["O", 0.2808, 0.9052, 0.0803], ["O", 0.0879, 0.8624, 0.5707], ["O", 0.3751, 0.1808, 0.0782], ["O", 0.0898, 0.5028, 0.9659], ["O", 0.7576, 0.4473, 0.8301], ["Ta", 0.8857, 0.1427, 0.0291], ["O", 0.6653, 0.6486, 0.353], ["O", 0.289, 0.0307, 0.4981], ["La", 0.8987, 0.5805, 0.9159], ["O", 0.591, 0.8862, 0.7938], ["O", 0.417, 0.2535, 0.309], ["N", 0.2509, 0.7112, 0.4791], ["O", 0.3735, 0.4063, 0.0111], ["Ta", 0.7786, 0.377, 0.1652], ["Ta", 0.3808, 0.7494, 0.0921], ["N", 0.9411, 0.7023, 0.6903], ["O", 0.5385, 0.3024, 0.8355], ["O", 0.7045, 0.834, 0.2019], ["Ta", 0.0643, 0.4112, 0.103], ["Ta", 0.6396, 0.1741, 0.5525], ["N", 0.7373, 0.2868, 0.643], ["N", 0.45, 0.6013, 0.7612], ["Ta", 0.7791, 0.6806, 0.6707], ["La", 0.5933, 0.1416, 0.2308], ["Ta", 0.9912, 0.9635, 0.2955], ["O", 0.1363, 0.0304, 0.2992], ["O", 0.1379, 0.3117, 0.8229], ["Ta", 0.47, 0.7597, 0.8311], ["La", 0.5845, 0.4713, 0.9796], ["Ta", 0.0873, 0.6934, 0.5699], ["O", 0.3966, 0.0492, 0.8791], ["La", 0.3235, 0.2247, 0.5114], ["La", 0.0662, 0.9026, 0.0035], ["La", 0.9241, 0.4301, 0.4916], ["O", 0.5858, 0.0561, 0.0344], ["N", 0.4366, 0.8048, 0.6471], ["Ta", 0.1586, 0.4143, 0.6764], ["O", 0.7295, 0.8187, 0.597], ["La", 0.2764, 0.566, 0.9034], ["Ta", 0.5711, 0.9178, 0.6039], ["O", 0.5313, 0.3082, 0.5202], ["Ta", 0.0808, 0.143, 0.8089], ["La", 0.2631, 0.9425, 0.6825], ["La", 0.5715, 0.4397, 0.6791], ["La", 0.862, 0.6618, 0.2438], ["N", 0.1908, 0.3419, 0.1912], ["N", 0.0124, 0.6099, 0.4469], ["N", 0.1963, 0.5898, 0.6786], ["O", 0.4903, 0.859, 0.9991], ["La", 0.9119, 0.9543, 0.6352], ["O", 0.7905, 0.2274, 0.9043], ["N", 0.6078, 0.3586, 0.162], ["Ta", 0.4154, 0.0163, 0.0461], ["N", 0.7763, 0.5285, 0.0853], ["N", 0.5551, 0.8909, 0.4357], ["O", 0.7212, 0.686, 0.8284], ["O", 0.8191, 0.0079, 0.9371], ["La", 0.6256, 0.1045, 0.8396], ["O", 0.3835, 0.4827, 0.2555], ["N", 0.1355, 0.3631, 0.5244], ["O", 0.0219, 0.5299, 0.2085], ["O", 0.9686, 0.4212, 0.7044], ["O", 0.3239, 0.3697, 0.6874], ["O", 0.9096, 0.7593, 0.0226], ["O", 0.2273, 0.1369, 0.7122], ["Ta", 0.3543, 0.336, 0.1728], ["O", 0.7174, 0.0389, 0.6393], ["O", 0.0257, 0.8068, 0.2627], ["N", 0.9305, 0.3209, 0.071], ["N", 0.4663, 0.646, 0.9878], ["O", 0.2375, 0.6634, 0.0982]]}, "structure_after_r2scan": {"lattice_angstrom": [[11.114, -0.175, 0.002], [-0.175, 11.346, 0.356], [0.002, 0.356, 11.276]], "sites_fractional": [["O", 0.7148, 0.1859, 0.3833], ["O", 0.3085, 0.772, 0.8553], ["O", 0.0656, 0.9706, 0.8033], ["La", 0.2832, 0.909, 0.3542], ["O", 0.431, 0.5581, 0.5128], ["La", 0.2415, 0.5572, 0.342], ["Ta", 0.3566, 0.6583, 0.6116], ["La", 0.5778, 0.5043, 0.3607], ["N", 0.0572, 0.1398, 0.9689], ["O", 0.7894, 0.4457, 0.3201], ["O", 0.8893, 0.9765, 0.4333], ["N", 0.4471, 0.6943, 0.2685], ["O", 0.9205, 0.0258, 0.1485], ["La", 0.7156, 0.8657, 0.9963], ["Ta", 0.8588, 0.3323, 0.7388], ["O", 0.7349, 0.2039, 0.1034], ["N", 0.937, 0.1822, 0.7005], ["O", 0.6912, 0.568, 0.5668], ["N", 0.5072, 0.0915, 0.6028], ["Ta", 0.5827, 0.8113, 0.302], ["La", 0.3372, 0.246, 0.8755], ["O", 0.4581, 0.9259, 0.2062], ["O", 0.2711, 0.8904, 0.084], ["O", 0.0779, 0.8567, 0.5736], ["O", 0.3856, 0.1559, 0.082], ["O", 0.0717, 0.4887, 0.9843], ["O", 0.7723, 0.4891, 0.7858], ["Ta", 0.8979, 0.1661, 0.0324], ["O", 0.6948, 0.6864, 0.3256], ["O", 0.2912, 0.015, 0.5032], ["La", 0.9074, 0.5962, 0.9183], ["O", 0.5895, 0.9082, 0.7947], ["O", 0.4145, 0.1855, 0.3017], ["N", 0.2442, 0.7199, 0.4889], ["O", 0.3882, 0.3916, 0.0104], ["Ta", 0.7612, 0.3655, 0.1749], ["Ta", 0.3863, 0.7354, 0.1111], ["N", 0.9238, 0.6931, 0.6959], ["O", 0.5404, 0.2967, 0.8431], ["O", 0.6941, 0.8965, 0.1987], ["Ta", 0.0688, 0.3977, 0.133], ["Ta", 0.6458, 0.1894, 0.5334], ["N", 0.7246, 0.2907, 0.6467], ["N", 0.4521, 0.5946, 0.7676], ["Ta", 0.7546, 0.6607, 0.6855], ["La", 0.6017, 0.1024, 0.2298], ["Ta", 0.9846, 0.9809, 0.3012], ["O", 0.1288, 0.0557, 0.3188], ["O", 0.1339, 0.3183, 0.8074], ["Ta", 0.4794, 0.7561, 0.8337], ["La", 0.5872, 0.477, 0.9661], ["Ta", 0.0734, 0.6879, 0.575], ["O", 0.3624, 0.0374, 0.8764], ["La", 0.3313, 0.217, 0.4942], ["La", 0.0652, 0.9183, 0.0175], ["La", 0.9561, 0.403, 0.4476], ["O", 0.5799, 0.0435, 0.0164], ["N", 0.4395, 0.8101, 0.6553], ["Ta", 0.1726, 0.4151, 0.6585], ["O", 0.7168, 0.815, 0.6216], ["La", 0.2734, 0.5582, 0.9222], ["Ta", 0.5737, 0.9294, 0.6047], ["O", 0.5352, 0.3182, 0.4963], ["Ta", 0.0724, 0.1463, 0.793], ["La", 0.2578, 0.9396, 0.6937], ["La", 0.5487, 0.4301, 0.6693], ["La", 0.8915, 0.6611, 0.257], ["N", 0.2159, 0.3379, 0.1732], ["N", 0.997, 0.6168, 0.449], ["N", 0.1939, 0.5845, 0.686], ["O", 0.4875, 0.8451, 0.9928], ["La", 0.901, 0.938, 0.6386], ["O", 0.8349, 0.2765, 0.9003], ["N", 0.5814, 0.3621, 0.1765], ["Ta", 0.411, 0.0003, 0.0332], ["N", 0.7862, 0.4999, 0.0716], ["N", 0.5577, 0.8983, 0.4362], ["O", 0.6846, 0.6938, 0.8463], ["O", 0.8193, 0.0348, 0.9347], ["La", 0.6475, 0.1225, 0.8292], ["O", 0.3882, 0.423, 0.3083], ["N", 0.1652, 0.3825, 0.4957], ["O", 0.0404, 0.5024, 0.2535], ["O", 0.9826, 0.4288, 0.655], ["O", 0.3348, 0.3629, 0.6841], ["O", 0.9127, 0.7659, 0.0312], ["O", 0.2162, 0.141, 0.6979], ["Ta", 0.3921, 0.3148, 0.1834], ["O", 0.7237, 0.0474, 0.619], ["O", 0.0361, 0.8333, 0.2624], ["N", 0.9366, 0.2853, 0.1567], ["N", 0.4613, 0.635, 0.0028], ["O", 0.2414, 0.6449, 0.1201]]}, "run_times": ["r²SCAN and HSE06 on the channel's crystal in our DFT code (4 atoms): 11 s on 16 vCPUs (Intel Xeon).", "melt, quench and vibrations of the glass with PET-MAD, 6 runs (93 atoms): 2,244 to 2,349 s each on 4 vCPUs (AMD EPYC).", "r²SCAN relaxation of the glass in our DFT code, 6 runs (93 atoms): 164 to 508 s each on 16 vCPUs (AMD EPYC, Intel Xeon).", "levels of the glass in our DFT code, once with HSE06 and twice with dielectric-dependent PBE0, 6 runs (93 atoms): 208 to 1,402 s each on 16 vCPUs (AMD EPYC, Intel Xeon).", "melt and quench of the insulator on the channel with PET-MAD, 10 runs (280 atoms): 1,127 to 1,968 s each on 16 vCPUs (AMD EPYC).", "r²SCAN relaxation of the stack in our DFT code, 10 runs (370 atoms): 509 to 1,517 s each on 16 vCPUs (AMD EPYC, Intel Xeon)."]}